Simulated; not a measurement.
{"series": "Ions by the loss of L from ZnEt2L (L neutral), in the gas", "what_changes": "the ligand L", "about": "These values are gathered from the members' own records, and the series may have further members that aren't given here. A pair of members is compared in the methods that have both. The methods disagree on it if two put it in opposite orders, each by more than any stated margin, and it's otherwise too close to tell if one is within that margin. Signs are counted likewise. A percentage is null where the mean size is within the margin. Agreement between methods doesn't show that they're right.", "quantities": [{"quantity": "the threshold at 0 K of dissociative ionisation, in eV", "methods_and_checks": ["A threshold is the least energy that an electron has to bring for the parts at rest, with no barrier or resonance calculated, and a negative one means that the step gives out energy. Single points in PySCF, in a triple-zeta basis with diffuse functions (quadruple zeta for CCSD(T)), on ωB97X-D3(BJ) structures, with a shared spin–orbit shift and, unless the value is vertical, zero-point energy. A member may never have been made. Each ion has the lowest form that any start reached. Other isomers weren't searched for, and may lie lower. The check that follows covers only the members that are marked as within it. On 16 measured thresholds of dissociative ionisation (of halomethanes, three hydrides and three carbonyls), ωB97M-V is off by a mean of 0.25 eV (2.1%), which passes the limit of 3% that was set beforehand, as do its trends."], "members": [{"member": "e⁻ + ZnEt2(PMe3) → ZnEt2⁺ + PMe3 + 2 e⁻ (L = PMe3, trimethylphosphine)", "ωB97M-V": 8.53, "PBE0-D3(BJ)": 8.32, "r²SCAN-D4": 8.2, "B2GP-PLYP-D3(BJ)": 8.47}, {"member": "e⁻ + ZnEt2(AsH3) → ZnEt2⁺ + AsH3 + 2 e⁻ (L = AsH3, arsine)", "ωB97M-V": 8.29, "PBE0-D3(BJ)": 8.04, "r²SCAN-D4": 7.92, "B2GP-PLYP-D3(BJ)": 8.22, "CCSD(T)": 8.31}, {"member": "e⁻ + ZnEt2(NH3) → ZnEt2⁺ + NH3 + 2 e⁻ (L = NH3, ammine)", "ωB97M-V": 8.52, "PBE0-D3(BJ)": 8.23, "r²SCAN-D4": 8.15, "B2GP-PLYP-D3(BJ)": 8.39, "CCSD(T)": 8.56}, {"member": "e⁻ + ZnEt2(NHMe2) → ZnEt2⁺ + HNMe2 + 2 e⁻ (L = NHMe2, dimethylamine)", "ωB97M-V": 8.64, "PBE0-D3(BJ)": 8.34, "r²SCAN-D4": 8.28, "B2GP-PLYP-D3(BJ)": 8.54}, {"member": "e⁻ + ZnEt2(NMe3) → ZnEt2⁺ + NMe3 + 2 e⁻ (L = NMe3, trimethylamine)", "ωB97M-V": 8.64, "PBE0-D3(BJ)": 8.32, "r²SCAN-D4": 8.26, "B2GP-PLYP-D3(BJ)": 8.55}, {"member": "e⁻ + ZnEt2(py) → ZnEt2⁺ + pyridine + 2 e⁻ (L = py, pyridine)", "ωB97M-V": 8.61, "PBE0-D3(BJ)": 8.32, "r²SCAN-D4": 8.25, "B2GP-PLYP-D3(BJ)": 8.53}, {"member": "e⁻ + ZnEt2(NCMe) → ZnEt2⁺ + MeCN + 2 e⁻ (L = NCMe, acetonitrile)", "ωB97M-V": 8.41, "PBE0-D3(BJ)": 8.12, "r²SCAN-D4": 8.03, "B2GP-PLYP-D3(BJ)": 8.32}, {"member": "e⁻ + ZnEt2(OH2) → ZnEt2⁺ + H2O + 2 e⁻ (L = OH2, aqua)", "ωB97M-V": 8.42, "PBE0-D3(BJ)": 8.1, "r²SCAN-D4": 8.05, "B2GP-PLYP-D3(BJ)": 8.28, "CCSD(T)": 8.46}, {"member": "e⁻ + ZnEt2(OMe2) → ZnEt2⁺ + Me2O + 2 e⁻ (L = OMe2, dimethyl ether)", "ωB97M-V": 8.49, "PBE0-D3(BJ)": 8.16, "r²SCAN-D4": 8.1, "B2GP-PLYP-D3(BJ)": 8.38}, {"member": "e⁻ + ZnEt2(thf) → ZnEt2⁺ + THF + 2 e⁻ (L = thf, tetrahydrofuran)", "ωB97M-V": 8.54, "PBE0-D3(BJ)": 8.21, "r²SCAN-D4": 8.14, "B2GP-PLYP-D3(BJ)": 8.44}, {"member": "e⁻ + ZnEt2(SMe2) → ZnEt2⁺ + Me2S + 2 e⁻ (L = SMe2, dimethyl sulfide)", "ωB97M-V": 8.48, "PBE0-D3(BJ)": 8.22, "r²SCAN-D4": 8.13, "B2GP-PLYP-D3(BJ)": 8.39}], "agreement": {"margin": 0.05, "all methods": {"on_each_member's_sign": {"agree": 11, "disagree": 0}, "on_each_pair's_order": {"agree": 36, "disagree": 0, "too_close_to_tell": 19}}, "PBE0-D3(BJ) against ωB97M-V": {"on_each_member's_sign": {"agree": 11, "disagree": 0}, "on_each_pair's_order": {"agree": 37, "disagree": 0, "too_close_to_tell": 18}, "mean_difference": -0.29, "mean_absolute_difference_as_percent_of_the_mean_size": 3.4, "mean_absolute_difference_in_changes_between_members_as_percent_of_their_mean_size": 34.4}, "r²SCAN-D4 against ωB97M-V": {"on_each_member's_sign": {"agree": 11, "disagree": 0}, "on_each_pair's_order": {"agree": 39, "disagree": 0, "too_close_to_tell": 16}, "mean_difference": -0.369, "mean_absolute_difference_as_percent_of_the_mean_size": 4.3, "mean_absolute_difference_in_changes_between_members_as_percent_of_their_mean_size": 17.9}, "B2GP-PLYP-D3(BJ) against ωB97M-V": {"on_each_member's_sign": {"agree": 11, "disagree": 0}, "on_each_pair's_order": {"agree": 41, "disagree": 0, "too_close_to_tell": 14}, "mean_difference": -0.0964, "mean_absolute_difference_as_percent_of_the_mean_size": 1.1, "mean_absolute_difference_in_changes_between_members_as_percent_of_their_mean_size": 22.4}, "CCSD(T) against ωB97M-V": {"on_each_member's_sign": {"agree": 3, "disagree": 0}, "on_each_pair's_order": {"agree": 3, "disagree": 0}, "mean_difference": 0.0333, "mean_absolute_difference_as_percent_of_the_mean_size": 0.4, "mean_absolute_difference_in_changes_between_members_as_percent_of_their_mean_size": 8.7}}}]}